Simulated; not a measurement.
{"formula": "SrLaAsSe", "space_group": "R3m", "property": "point defect", "of": {"defect": "As on Se's site"}, "method": {"name": "r²SCAN+rVV10 supercell at one k-point, searched from several starting structures in PBEsol, corrected for its size, and set against HSE06's band edges", "program": "VASP 6.6.1, with our DFT code for the band edges and the permittivity, and pydefect 0.10.1 for the correction"}, "notes": ["Charges from +1 to −1 were calculated, in a supercell of 48 atoms whose images lie 11.7 Å apart. There, at one mean-value k-point, away from Γ, VASP relaxed eight defect structures with PBEsol, and then, with r²SCAN+rVV10, the best at each charge that the defect held. A relaxation stops, often at its first step in the second functional, once it is predicted to gain under 4 meV more in the first or 8 meV in the second, and that gain is counted. One that runs out of steps may have up to 50 meV left. The size correction (after Kumagai and Oba) uses a static permittivity of 14.8 to 19.6 by axis.", "Only the nearest neighbours are listed, so longer bonds may be left out.", "The remaining notes are on the crystal's structure and ground state.", "The gap in r²SCAN+rVV10 is typically 20 to 30% too narrow, by our tests."], "caution": "Some of these results are doubtful; see the notes after them.", "structure": {"cell": {"a": 4.402, "c": 21.583}, "sites": [["Sr", "3a", 0, 0, 0], ["La", "3a", 0, 0, 0.4933], ["As", "3a", 0, 0, 0.753], ["Se", "3a", 0, 0, 0.2456]], "relaxed_in": "r²SCAN+rVV10", "starting_structure": "a calculated one from the Alexandria database"}, "values": {"host_band_gap_eV": 1.36, "stable_charges": [0, -1], "transition_levels": [{"charges": "0/-1", "above_valence_band_eV": 0.03, "below_conduction_band_eV": 1.33, "kind": "shallow acceptor"}], "formation_energy_with_fermi_level_at_valence_band_top_eV": {"0": 0.6, "-1": 0.63}, "formation_energy_with_fermi_level_in_mid_gap_eV": -0.05, "growth_for_these_energies": {"favours_the_defect": "most", "chemical_potentials_from_elements_at_0_K_eV": {"As": -0.36, "Se": -2.54}, "in_equilibrium_with": ["the phases into which the crystal would decompose, in its place", "solid SrSe from the Materials Project", "solid SrAs from the Materials Project"]}, "opposite_growth": {"chemical_potentials_from_elements_at_0_K_eV": {"As": -0.44, "Se": -1.84}, "in_equilibrium_with": ["the phases into which the crystal would decompose, in its place", "solid LaAs from the Materials Project", "solid La₆As₅Se from Alexandria"], "adds_to_formation_energy_eV": 0.79}}, "ground_state": {"method": "r²SCAN+rVV10", "program": "our DFT code", "energy_above_hull_meV_per_atom": 65, "magnetic_order": "none"}, "notes_on_the_results": {"notes": ["Aligned by the mean electrostatic potential, HSE06's valence-band top lies 0.18 eV below r²SCAN+rVV10's, and its conduction-band bottom 0.08 eV above r²SCAN+rVV10's, whose gap is 1.10 eV with the supercell's settings. Unless it is said below, a deep level stays put while those edges move, so its depth changes by that edge's shift.", "The level (0/−1) is shallow: no deeper state of its hole was found by a search that began in PBEsol, and a hydrogen-like model with a calculated band mass of 0.79 free-electron masses binds it by roughly 0.034 eV.", "At a charge of −1, it has 3 La at 3.05 Å and 3 Sr at 3.16 Å, where Se had 3 La at 3.14 Å and 3 Sr at 3.17 Å.", "These energies put the crystal 65 meV per atom above its competing phases of other formulas, so it is taken as level with them, which narrows the chemical potentials' range or fixes them.", "Much of the conduction-band bottom lies on La, whose 4f levels r²SCAN+rVV10 misplaces, so the defect's levels are less sure than usual.", "With the Fermi level less than 0.73 eV below the conduction-band bottom its energy is below zero, so it would form until it had pushed the Fermi level back. No growth is in equilibrium with so unstable a crystal. Its own atoms' chemical potentials are on average 0.07 eV higher than those that are used, and one element's may be many times that, which would shift the formation energies, but not the levels."], "on_the_method": {"known_error": "This sort of defect wasn't checked systematically, but donors' levels deeper than 0.1 eV were 0.4 eV from measured ones on average, and anion vacancies' 0.6 eV; formation energies were 0.5 eV off for Schottky and Frenkel pairs, nearly all in halides, and a like calculation of neutral oxygen vacancies was 0.8 eV off."}}, "run_times": {"this_property": ["Our DFT code, r²SCAN single point, 2 runs (4 atoms): 5 s (108 k-points) and 9 s (338 k-points) on 4 vCPUs (AMD EPYC).", "Our DFT code, r²SCAN single point with band energies, 3 runs (4 atoms): from 5 s (108 k-points, bands at 8 k-points) to 11 s (108 k-points, bands at 69 k-points) on 4 vCPUs (AMD EPYC), summing to 24 s.", "Our DFT code, HSE06 single point (4 atoms, 108 k-points): 16 s on 16 vCPUs (AMD EPYC).", "Our DFT code, r²SCAN DFPT Γ-point phonons, permittivity and Born charges with their ground state (4 atoms, 196 k-points, further k-points of its own for the field's response): 23 s on 16 vCPUs (AMD EPYC).", "pydefect, finite-size charge corrections, 8 runs: 2 to 3 s each on 4 vCPUs, summing to 23 s.", "Its runs, timed or not, include those on the perfect crystal, and any on an element, but not those behind its hull of competing phases."]}}